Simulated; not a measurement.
{"formula": "Y2Mo2C3", "space_group": "C2/m", "property": "relaxed structure and formation energy", "method": {"name": "r²SCAN", "program": "dft", "known_error": "On alloys and other crystals with few anions or none in our tests, it missed measured formation enthalpies by 0.05 eV per atom and volumes by 1.5% on average. Its competing phases and elements may have used any of our builds. Put on one zero, their energies agreed within 0.13 meV per atom in nine of ten, but about one magnetic run in fifty ended in another state."}, "notes": ["A learned potential took the relaxation's first steps, and DFT finished it. No distortion of lower symmetry was looked for, except any that an order of spins or orbitals brings, so the crystal may be unstable against one.", "The hull is built from a list of measured and predicted phases of these elements, in the same method. Most of those were relaxed by a learned potential and then loosely by DFT, which in a few left the potential's cell as it was.", "In our tests the cohesive energies of 22 transition metals missed by 0.4 eV per atom on average, and a compound carries its elements' errors in proportion.", "The states at the Fermi level are averaged over about 0.1 eV.", "A label such as C1 counts that element's sites, in the structure's order.", "The formation energy is relative to hcp Y (ferromagnetic in r²SCAN, unlike the real metal; the moments lower that metal by about 40 meV per Y atom), bcc Mo and graphite."], "caution": "Some of these results are doubtful; see the notes after them.", "structure": {"cell": {"a": 11.755, "b": 3.345, "c": 5.727, "beta": 112.71}, "sites": [["Y", "4i", 0.3902, 0, 0.1764], ["Mo", "4i", 0.1577, 0, 0.3249], ["C", "2a", 0, 0, 0], ["C", "4i", 0.2487, 0, 0.7313]], "relaxed_in": "r²SCAN", "before_relaxation": {"source": "a calculated one, made by putting other elements into a structure from the Materials Project or the Crystallography Open Database and relaxing it with the learned potential PET-OMat", "space_group": "C2/m", "cell": {"a": 11.742, "b": 3.353, "c": 5.729, "beta": 112.68}, "sites": [["Y", "4i", 0.3903, 0, 0.1747], ["Mo", "4i", 0.1583, 0, 0.3257], ["C", "2a", 0, 0, 0], ["C", "4i", 0.2481, 0, 0.7314]]}}, "values": {"formation_energy_eV_per_atom": -0.446, "energy_above_hull_meV_per_atom": 0, "cohesive_energy_eV_per_atom": 6.5, "band_gap_eV": 0.0, "states_at_fermi_level_per_eV_per_atom": 0.22, "unenhanced_sommerfeld_coefficient_mJ_per_K2_per_mol_of_atoms": 0.52, "density_g_per_cm3": 6.49, "volume_Å3_per_atom": 14.84, "magnetic_order": "none", "dimensions_of_bonding": 3, "is_polar": false, "nearest_neighbours_Å": {"Mo–C": 2.06, "Y–C": 2.45}, "neighbours": {"Y": "5 C (1 at 2.45, 2 at 2.53 and 2 at 2.55 Å), 7 Mo at 3.16 to 3.54 Å and 5 Y (2 at 3.34, 2 at 3.55 and 1 at 3.61 Å)", "Mo": "4 C (1 at 2.06, 2 at 2.09 and 1 at 2.15 Å), 4 Mo (2 at 2.86 and 2 at 3.34 Å) and 7 Y at 3.16 to 3.54 Å", "C1": "2 Mo at 2.06 Å (180° apart) and 4 Y at 2.55 Å", "C2": "3 Mo (2 at 2.09 and 1 at 2.15 Å) and 3 Y (1 at 2.45 and 2 at 2.53 Å)"}, "lowest_mixture_of_other_formulas": [{"formula": "Y5Mo2C7", "space_group": "Cmmm", "share_of_atoms": 0.769, "formation_energy_eV_per_atom": -0.471, "structure_is_by_analogy": true}, {"formula": "Mo", "share_of_atoms": 0.132}, {"formula": "YMo4C4", "space_group": "I4/m", "share_of_atoms": 0.099, "formation_energy_eV_per_atom": -0.268, "structure_is_from": "our own calculations"}], "energy_above_that_mixture_meV_per_atom": -58}, "notes_on_the_results": {"notes": ["Through its 5 C, Y shares edges with 5 Y and 3 Mo, and corners with 2 Y (Y–C–Y 180°) and 7 Mo. Through its 4 C, Mo shares edges with 3 Y and 2 Mo, and corners with 7 Y and 3 Mo (Mo–C–Mo 106 to 180°).", "Learned potentials relaxed some other structures of this formula and put them higher, and DFT didn't calculate them, so one may still be lower. The nearest is in space group P2_1/c, and is estimated to lie about 55 meV per atom higher.", "The relaxed crystal is itself among the listed phases, one built by analogy with a form of Tb₂Mo₂C₃.", "No lower state came from starting with parallel spins.", "Its electrons could fill whole bands, but these overlap the next by at least 1.17 eV."]}, "run_times": {"relaxation_and_ground_state": ["The learned potential PET-MAD, first guess at the structure, which DFT may not use (7 atoms): 12 s on 4 vCPUs (Intel Xeon).", "r²SCAN single point, 4 runs (7 atoms): from 9 s (324 k-points, light settings) to 16 s (324 k-points, spin-polarised, light settings) on 4 vCPUs (AMD EPYC), summing to 48 s.", "r²SCAN single point (7 atoms, 972 k-points): 8 s on 16 vCPUs (AMD EPYC).", "r²SCAN relaxation (7 atoms, 384 k-points, 6 steps): 8 s on 16 vCPUs (AMD EPYC).", "r²SCAN single point with band energies (7 atoms, 432 k-points, bands at 586 k-points): 8 s on 16 vCPUs (AMD EPYC).", "Together these used 10 vCPU-minutes."]}}